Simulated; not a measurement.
{"formula": "SrIrZnGa", "space_group": "R3m", "property": "Mössbauer parameters", "of": {"nucleus": "193Ir"}, "method": {"name": "r²SCAN", "program": "dft", "known_error": "These runs use's own PAW data, which differ from the ground state's."}, "notes": ["Spin–orbit coupling is left out, which can move the gradients at and beside Ir. In our tests it moved some heavy elements' by next to nothing, and Bi's in Bi₂Se₃ by over half."], "structure": {"cell": {"a": 4.342, "c": 16.407}, "sites": [["Sr", "3a", 0, 0, 0], ["Ir", "3a", 0, 0, 0.1901], ["Zn", "3a", 0, 0, 0.811], ["Ga", "3a", 0, 0, 0.5287]], "relaxed_in": "r²SCAN", "starting_structure": "a calculated one from the Alexandria database"}, "values": {"sites": {"Ir": {"isomer_shift_mm_per_s": 0.6, "quadrupole_splitting_mm_per_s": 3.31, "Vzz_1e21_V_per_m2": 21.5, "asymmetry": 0, "Vzz_axis": "along c"}}}, "ground_state": {"method": "r²SCAN", "program": "dft", "energy_above_hull_meV_per_atom": 41, "magnetic_order": "none"}, "notes_on_the_results": {"notes": ["The parameters are for atoms at rest. Velocities are for the γ ray of 73 keV. The splitting has the sign of eQVzz, for the ground level's tabulated quadrupole moment Q of +751 mb (Stone, IAEA, INDC(NDS)-0833, 2021).", "By Löwdin's projections in the DFT code, Ir's d orbitals hold 8.34 electrons, and dxy + dx²−y² − (dxz + dyz)/2 − dz² is −0.14, with z along the axis of Vzz. These counts move charge from anions to cations, so they compare only between sites with like neighbours, and to about 0.03 electron. A positive imbalance makes Vzz more positive, but uneven p orbitals, which aren't counted, often outweigh it.", "The isomer shift is against Ir metal, from the density at the nucleus by a straight line that is fitted to the measured shifts of 7 sites. So few sites make the known error itself unsure, and five of them are complex ions, which we calculated in salts of our own choice."]}, "run_times": {"this_property": ["r²SCAN single point with electric field gradients (4 atoms, 12,544 k-points): 3.6 min on 4 vCPUs (Intel Xeon).", "r²SCAN single point with electric field gradients on a coarser k-mesh as a check (4 atoms, 5,324 k-points): 37 s on 4 vCPUs (Intel Xeon).", "r²SCAN single point (4 atoms, 2,560 k-points): 41 s on 4 vCPUs (AMD EPYC).", "Together these used 20 vCPU-minutes."]}}